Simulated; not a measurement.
{"formula": "La3AlSi2", "space_group": "Pnma", "property": "Bader charges", "method": {"name": "r²SCAN, with Bader's analysis of the density", "program": "our DFT code", "known_error": "In our tests on over 100 crystals, our DFT code's and VASP's mean charges of an element differed by 0.01 e in the median, and by about 0.3 e at most, in perchlorates, where our DFT code's match a calculation with all the electrons."}, "notes": ["Sites are numbered by element in the order of the structure's list, and are given only where an element's atoms differ by 0.05 e or more.", "A Bader charge is not an oxidation state: in a salt it's usually smaller, and in an alloy it also counts how the atoms share the space.", "Our own script averages the atoms' charges, and gives any maximum of the density on a bond between two like atoms of a non-metal or metalloid to those atoms.", "Electrons between the atoms, as in an electride, count as an atom's unless the density has a maximum there.", "The remaining notes are on the crystal's structure and ground state.", "r²SCAN can give a metal moments that are too large, or that the real one lacks, and can choose the wrong order."], "caution": "The crystal's structure or ground state is in some doubt; see the notes after the results.", "structure": {"cell": {"a": 12.278, "b": 4.293, "c": 12.354}, "sites": [["La", "4c", 0.0629, 0.25, 0.1145], ["La", "4c", 0.1899, 0.25, 0.7962], ["La", "4c", 0.3803, 0.25, 0.0622], ["Al", "4c", 0.1374, 0.25, 0.3653], ["Si", "4c", 0.3035, 0.25, 0.4846], ["Si", "4c", 0.4613, 0.25, 0.8179]], "relaxed_in": "r²SCAN", "starting_structure": "a calculated one from the Alexandria database"}, "values": {"mean_charges_e": {"La": 1.2, "Al": 0.68, "Si": -2.14}, "charges_of_unlike_sites_e": {"La1": 1.24, "La2": 1.15, "La3": 1.21, "Si1": -2.1, "Si2": -2.19}, "mean_basin_volumes_Å3": {"La": 26.4, "Al": 15.8, "Si": 33.8}}, "ground_state": {"method": "r²SCAN", "program": "our DFT code", "energy_above_hull_meV_per_atom": 32, "magnetic_order": "antiferromagnetic", "kind_of_order_is_decided_in_this_method": false}, "notes_on_the_results": {"notes": ["The remaining notes are on the crystal's structure and ground state.", "The magnetic order is undecided, since the lowest states are too close to rank with confidence."]}, "run_times": {"this_property": ["Our DFT code, r²SCAN single point with Bader charges (24 atoms, 144 k-points, spin-polarised): 2.4 min on 16 vCPUs (AMD EPYC)."]}}